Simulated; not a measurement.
{"reaction": "[WOF₃(H₂O)₂] + HF ⇌ [WF₄(OH)(H₂O)] + H₂O", "what": "Exchange of hydroxide, oxide or water for HF, to give W(V) with 4 × fluoride, at a net charge of 0", "ligand": {"name": "fluoride", "as_a_neutral_molecule": "HF", "SMILES_without_its_movable_protons,_and_with_its_donors_numbered": "[F-:1]"}, "about": "An equilibrium in water at 25 °C and infinite dilution, of the sort that decides what wet etches, cleans and polishes dissolve and keep in solution. A complex here has one central atom, and is given in its lowest form found, with whatever number of bound waters that has. Ions and ligands are crossed to fill series, so many of these species would really precipitate, polymerise or react further, or form too slowly to be seen, and none of that is considered.", "series": ["Exchange of hydroxide, oxide or water for HF, to give M(V) with 4 × fluoride, at a net charge of 0", "Exchange of hydroxide, oxide or water for L, with a charge of 0, to give W(V) with 4 × L, at a net charge of 0", "Exchange of hydroxide, oxide or water for HF, to give W(V) with n × fluoride, at a net charge of 0", "Exchange of hydroxide, oxide or water for HF, to give W(V) with 4 × fluoride, at a net charge of q"], "method": {"solvent": "There are two models of the water, both inside a continuum. The fuller one gives each solute 12 explicit outer waters, beyond any that are bound to its centre. The other has no outer waters. The continuum has no hydrogen bonds, and hydrates small or highly charged ions too weakly, so without outer waters a reaction that neutralises charge is often too favourable by many powers of ten.", "structures": "The learned potential OrbMol-v2, with a cheap continuum and corrections from DFT, searched the number of bound waters, the donors, the protons' places, the shape and the conformation. The lowest forms were then relaxed in B3LYP-D4 by PySCF, in C-PCM water with SMD's radii, with def2-SVP on H to F, def2-TZVP on heavier atoms (less the main groups' f functions), and diffuse functions on N, chalcogens and halogens. They were ranked by their free energy in ωB97M-V, the main method, less 8 kJ/mol for each bound water, which is our estimate of its gain from outer waters. The lowest was given outer waters, as were any close second and any likely form with one or two more bound waters, which may last only among outer ones. The lowest of those was then taken, by that method and the potential's vibrations, or by DFT's own where those were in doubt. It's used in every method. The model with no outer waters uses the form from which that cluster was begun, which needn't be its own lowest. Except under its clusters, a species is described below as it is with no outer waters.", "outer_waters": "The learned potential searched about 250 arrangements of the outer waters on that form, and B3LYP-D4 relaxed the whole of the likeliest cluster in which the solute keeps its protons and ligands. Its vibrations are from one-sided differences of DFT's forces, less the potential's estimate of their anharmonic error. A solute X has the chemical potential of X(H₂O)₁₂, less that of (H₂O)₁₂ at a twelfth of the liquid's concentration. One minimum so stands for the liquid's many arrangements. Bound waters may come off as it relaxes, which leaves more than 12 outer ones, and those further ones are subtracted at water's own chemical potential. The solute's conformation isn't searched again among the waters, so it may keep an inner hydrogen bond that they would really open. A free ligand, or an ion with only water's ligands, usually has the mean of two or three independent searches. Any CCSD(T) value with outer waters is ωB97M-V's, plus what CCSD(T) changes in the reaction without them, in which each proton is for this counted as H₃O⁺ less H₂O. There is none if a species has another form among the waters.", "free_energies": "All methods share the terms for nuclear motion: a rigid rotor with B3LYP-D4's unscaled harmonic vibrations, from differences of its forces, with Grimme's free-rotor entropy for modes under about 100 cm⁻¹. Small imaginary wavenumbers, which waters' nearly free turns often give, count as real. The terms include the spin's multiplicity and the symmetry number, which for a complex and its clusters is that of its donors on the nearest ideal polyhedron, halved if it's chiral and its ligand isn't. A linear complex has the whole molecule's, if that is larger. Other forms, conformers and orbital degeneracy aren't counted. Solutes are at 1 mol/L, and water is the pure liquid.", "stand_ins": "So it searched again, with a closed-shell element standing in for the centre, for the outer waters of [WOF₃(H₂O)₂], and for the outer waters of [WF₄(OH)(H₂O)]. DFT relaxed both results with the real element, and the second was taken if it was clearly lower or a new form.", "energies": "Final energies are single points by PySCF, in the def2-TZVPD basis with density fitting, in SMD's continuum of water at 25 °C, with SMD18's radii for Br and I and at least 2 Å for each metal. Elements past Kr have def2's scalar-relativistic core potentials, and there is no other relativity, no spin–orbit coupling and no counterpoise correction. The second continuum is C-PCM, with 1.2 times the van der Waals radii (1.32 Å for H, and at least 2.4 Å for metals) and no surface tensions. The values in a vacuum are on the same structures. There most ions with two or more negative charges don't bind their last electrons, which only the basis holds in. Open shells are unrestricted. Several fillings of the centre's open shell were tried where its levels lie close.", "water": "With outer waters, a water molecule's chemical potential is the step from (H₂O)₁₂ to (H₂O)₁₃, by the means of about 16 searches of each. Without them, it's that of one molecule in the continuum, at 55.34 mol/L.", "properties": "Charges, spins and Wiberg's bond orders are of ωB97M-V's orbitals in SMD, in intrinsic atomic orbitals that are built on the free atoms' Hartree–Fock orbitals. The frontier levels are that calculation's too, where the lowest empty one is often a diffuse state, and the dipole is about the centre of mass.", "tests": "Of 464 species that were searched again with twice the starts, 13 came out over 14 kJ/mol lower with outer waters, which is 2.5 powers of ten in a constant, and 13 as much higher. The largest fall was 25 kJ/mol. Of 925 searches of outer waters on ions that had several, 1 ended over 25 kJ/mol above their middle one, or the lower of two. Such a stray is left out, but wouldn't be noticed in a complex with a ligand, which nearly always has only one. In 189 reactions with no outer waters, ωB97M-V/def2-QZVPPD was 2.9 kJ/mol from the main method on average (4.2% of their free energies' mean size). In 189 reactions with no outer waters, ωB97M-V by Psi4 was 0.9 kJ/mol from the main method on average (1.3% of their free energies' mean size).", "runs": "The runs below include those on rival forms, whose warnings needn't apply to the forms that are used."}, "no_value_with_outer_waters": "No cluster of [WF₄(OH)(H₂O)] lasted in DFT: in 5 attempts, a hydroxide or hydronium ion split off.", "results": [{"model": "with no outer waters", "equation": "[WOF₃(H₂O)₂] + HF ⇌ [WF₄(OH)(H₂O)] + H₂O", "known_error": "We found too few measured constants of this sort to check it. As a rough guide, this is the check of our binding constants. Against 553 binding constants that were measured, or follow from measured constants, ωB97M-V's values with no outer waters were 9.3 powers of ten off on average (185% of their mean size), with a mean error of +9.3.", "log₁₀ K of exchange": {"ωB97M-V": -2.3, "PBE0-D3(BJ)": -2.2, "r²SCAN-D4": -1.0, "LC-ωPBE-D3(BJ)": -1.2}, "agreement": "The 4 methods agree in sign, and span 1.3, or 57% of ωB97M-V's value. They share the structures and the model of the water, whose errors aren't in that spread.", "in_another_continuum": {"ωB97M-V in C-PCM": -2.4}}], "free_energy's_parts_kJ_per_mol": {"ωB97M-V energy in a vacuum": -16.6, "ωB97M-V SMD solvation": 21.6, "B3LYP-D4 nuclear motion, with spin and symmetry": 7.8, "total with no outer waters": 12.9}, "species": [{"species": "[WOF₃(H₂O)₂]", "spin": "doublet", "spins_tried": ["doublet"], "ωB97M-V_⟨S²⟩": 0.754, "coordination_number": 6, "shape": "distorted octahedral", "opposite_each_other": ["F and F", "F and H₂O", "H₂O and O"], "bonds_to_the_centre": [{"donor": "F", "B3LYP-D4_lengths_Å": [1.937, 1.952, 1.953], "ωB97M-V_bond_orders": [0.62, 0.59, 0.59]}, {"donor": "O", "B3LYP-D4_lengths_Å": [1.706], "ωB97M-V_bond_orders": [1.87]}, {"donor": "H₂O", "B3LYP-D4_lengths_Å": [2.134, 2.335], "ωB97M-V_bond_orders": [0.37, 0.21]}], "ωB97M-V_charges_e": {"W": 2.03, "F, on average": -0.59, "O": -0.63, "H₂O, on average": 0.19}, "ωB97M-V_spin_on_the_centre": 0.93, "most_positive_proton": {"on": "O", "ωB97M-V_charge_e": 0.456, "B3LYP-D4_bond_length_Å": 0.974}, "ωB97M-V_levels_eV": {"highest filled": -8.134, "lowest empty": 0.639}, "ωB97M-V_dipole_D": 14.01, "ωB97M-V_SMD_solvation_energy_kJ_per_mol": -163.2, "B3LYP-D4_zero_point_energy_kJ_per_mol": 152.8, "symmetry_number": 1, "searched": {"relaxations by the learned potential": 176, "constitutions ranked by DFT": 8, "forms that DFT began to relax": 10}, "other_forms": [{"form": "[WOF₃(H₂O)]", "spin": "doublet", "shape": "square pyramidal", "donors": {"F": 3, "H₂O": 1, "O": 1}, "free_energy_above_it_with_no_outer_waters_kJ_per_mol": {"ωB97M-V": 18.7, "PBE0-D3(BJ)": 12.9, "r²SCAN-D4": 18.8, "LC-ωPBE-D3(BJ)": 15.6}}], "its_clusters_with_outer_waters": [{"hydrogen_bonds_given_to_the_outer_waters": 4, "hydrogen_bonds_taken_from_them": 4, "ωB97M-V_charge_on_them_e": 0.26, "B3LYP-D4_bonds_to_the_centre_Å": {"F": [1.947, 1.963, 1.989], "O": [1.714], "H₂O": [2.127, 2.198]}, "ωB97M-V_chemical_potential_less_that_with_no_outer_waters_kJ_per_mol": -12.4}]}, {"species": "HF", "spin": "singlet", "most_positive_proton": {"on": "F", "ωB97M-V_charge_e": 0.511, "B3LYP-D4_bond_length_Å": 0.936}, "ωB97M-V_most_negative_donor's_charge_e": -0.51, "ωB97M-V_levels_eV": {"highest filled": -14.327, "lowest empty": 2.126}, "ωB97M-V_dipole_D": 2.17, "ωB97M-V_SMD_solvation_energy_kJ_per_mol": -17.9, "B3LYP-D4_zero_point_energy_kJ_per_mol": 23.4, "symmetry_number": 1, "searched": {"relaxations by the learned potential": 88, "constitutions ranked by DFT": 1, "forms that DFT began to relax": 1}, "its_clusters_with_outer_waters": [{"hydrogen_bonds_given_to_the_outer_waters": 1, "hydrogen_bonds_taken_from_them": 2, "ωB97M-V_charge_on_them_e": 0.17, "ωB97M-V_chemical_potential_less_that_with_no_outer_waters_kJ_per_mol": -12.1}, {"hydrogen_bonds_given_to_the_outer_waters": 1, "hydrogen_bonds_taken_from_them": 1, "ωB97M-V_charge_on_them_e": 0.16, "ωB97M-V_chemical_potential_less_that_with_no_outer_waters_kJ_per_mol": -9.1}, {"hydrogen_bonds_given_to_the_outer_waters": 1, "hydrogen_bonds_taken_from_them": 2, "ωB97M-V_charge_on_them_e": 0.17, "ωB97M-V_chemical_potential_less_that_with_no_outer_waters_kJ_per_mol": -8.6}]}, {"species": "[WF₄(OH)(H₂O)]", "spin": "doublet", "spins_tried": ["doublet"], "ωB97M-V_⟨S²⟩": 0.753, "coordination_number": 6, "shape": "octahedral", "opposite_each_other": ["F and F", "F and H₂O", "F and OH"], "bonds_to_the_centre": [{"donor": "F", "B3LYP-D4_lengths_Å": [1.9, 1.915, 1.942, 1.945], "ωB97M-V_bond_orders": [0.68, 0.69, 0.62, 0.62]}, {"donor": "OH", "B3LYP-D4_lengths_Å": [1.813], "ωB97M-V_bond_orders": [1.18]}, {"donor": "H₂O", "B3LYP-D4_lengths_Å": [2.145], "ωB97M-V_bond_orders": [0.37]}], "ωB97M-V_charges_e": {"W": 2.18, "F, on average": -0.56, "OH": -0.19, "H₂O": 0.24}, "ωB97M-V_spin_on_the_centre": 0.89, "most_positive_proton": {"on": "O", "ωB97M-V_charge_e": 0.463, "B3LYP-D4_bond_length_Å": 0.97}, "ωB97M-V_levels_eV": {"highest filled": -8.654, "lowest empty": -0.348}, "ωB97M-V_dipole_D": 12.35, "ωB97M-V_SMD_solvation_energy_kJ_per_mol": -128.7, "B3LYP-D4_zero_point_energy_kJ_per_mol": 120.0, "symmetry_number": 1, "searched": {"relaxations by the learned potential": 176, "constitutions ranked by DFT": 9, "forms that DFT began to relax": 9}, "B3LYP-D4_harmonic_wavenumbers_cm⁻¹": "72 120 131 151 162 195 208 211 253 265 336 376 424 450 544 555 580 619 742 795 1597 3701 3774 3800", "B3LYP-D4_atoms_Å": "W 0.000 0.000 0.000; F -1.434 0.052 1.309; F 1.224 -0.108 -1.508; F -1.376 -0.068 -1.308; F 0.015 -1.911 0.129; O 1.310 0.365 1.198; O -0.230 2.109 -0.321; H 1.973 0.831 1.732; H 0.425 2.584 -0.863; H -0.462 2.683 0.431"}], "run_times": ["a search by a learned potential (OrbMol-v2, with a cheap continuum), with single points and forces by B3LYP-D4 in C-PCM water in PySCF, 2 runs (13 to 14 atoms): 184 to 241 s each on 8 vCPUs (AMD EPYC).", "relaxation of the likeliest forms by B3LYP-D4 in C-PCM water, in PySCF, 2 runs (11 to 13 atoms): 330 to 559 s each on 8 vCPUs (AMD EPYC).", "a search by a learned potential (OrbMol-v2, with a cheap continuum), with single points by B3LYP-D4 in C-PCM water in PySCF, 2 runs (2 to 3 atoms): 18 to 21 s each on 8 vCPUs (AMD EPYC).", "relaxation of the likeliest forms by B3LYP-D4 in C-PCM water, in PySCF, 2 runs (2 to 3 atoms): 16 to 17 s each on 4 vCPUs (AMD EPYC).", "vibrations by B3LYP-D4 in C-PCM water, in PySCF, 3 runs (2 to 8 atoms): 5 to 210 s each on 4 vCPUs (AMD EPYC).", "def2-TZVPD single points in PySCF, in four functionals in SMD water, and in ωB97M-V also in C-PCM and a vacuum, 10 runs (2 to 13 atoms): 9 to 424 s each on 4 vCPUs (AMD EPYC).", "vibrations by B3LYP-D4 in C-PCM water, in PySCF, 2 runs (10 to 11 atoms): 96 to 148 s each on 16 vCPUs (AMD EPYC, Intel Xeon).", "a search of outer waters by a learned potential (OrbMol-v2, with a cheap continuum), 5 runs (38 to 47 atoms): 374 to 1,095 s each on 32 vCPUs (AMD EPYC, Intel Xeon).", "relaxation with outer waters by B3LYP-D4 in C-PCM water, in PySCF, 7 runs (38 to 47 atoms): 313 to 2,348 s each on 16 vCPUs (AMD EPYC, Intel Xeon).", "a search of outer waters by a learned potential (OrbMol-v2, with a cheap continuum), with a closed-shell stand-in for the centre, 2 runs (46 to 47 atoms): 762 to 1,394 s each on 32 vCPUs (AMD EPYC, Intel Xeon).", "vibrations with outer waters by B3LYP-D4 in C-PCM water, in PySCF, 5 runs (38 to 47 atoms): 856 to 1,918 s each on 32 vCPUs (AMD EPYC).", "def2-TZVPD single points in PySCF, in three functionals in SMD water (47 atoms): 1,514 s on 16 vCPUs (AMD EPYC).", "def2-TZVPD single points in PySCF, in three functionals in SMD water, 3 runs (38 atoms): 551 to 857 s each on 8 vCPUs (AMD EPYC, Intel Xeon)."]}